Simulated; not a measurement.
{"what": "the N 1s XPS line at a defect", "defect": "a dangling bond on N, backed by two Si", "place": "1.2 Å into the amorphous Si₃N₄ from interface 2, Si₃N₄ under SiO₂", "stack": "SiO₂ on Si₃N₄ (model 2)", "series": ["XPS lines: the dangling bonds of one stack, in a stack of SiO₂ on Si₃N₄ (model 2)"], "model": "The clean cell has 264 atoms and is 11.3 × 11.3 Å in the plane. It repeats 14 Å of amorphous Si₃N₄ and 12 Å of amorphous SiO₂, with no vacuum. The two glasses are one small, fully bonded network, of about 2.8 g/cm³ in the nitride and 2.3 in the oxide. 11% of the nitride's atoms are H, which its band edges and permittivity leave out. The cell is one of 48 networks that were annealed by switching bonds under a model of springs, with 17 H atoms on chosen sorts of site. The learned potential PET-MAD relaxed the lowest, and r²SCAN chose among eight for a low energy, a clean gap and a usual density. The cell was aged until 47 anneals and pushes with PET-MAD proposed nothing that r²SCAN put 0.01 eV lower. r²SCAN then relaxed its atoms and its period. A real interface has many local structures, and this is only one.", "method": "XPS binding energies by ΔSCF in VASP 6.6.1, with plane waves to 420 eV and PAW potentials, in the screened hybrid HSE06, the meta-GGA r²SCAN and the GGA PBEsol, each self-consistent. A binding energy is the total energy with one core electron taken from one atom, less the ground state's, with the atoms held. The valence electrons relax about the hole. The hole is spherical and has no spin, and the other core electrons are frozen, so there are no multiplets, spin–orbit splittings, satellites or widths. The structures were relaxed beforehand in our DFT code's HSE06. The runs have the one k-point (¼, ¼, ¼). The electron leaves the cell, and the hole's periodic images are removed by this study's own solution of Komsa and Pasquarello's model, with the layers' calculated optical permittivities. That leaves a lone hole at its nearest interface, with the thick layer on each side going on for ever, and with any layer of under 8.5 Å between them as it is. No layer has free carriers. The defect has the lowest form that a search found near its site, from starts that were built by rule or proposed by learned potentials. It's named as it was built, and its bonds show what it became. Only a few of the added and near atoms have a hole. Most near ones were picked for a bond to an added atom or for the largest change of their potential in our DFT code, so they aren't typical. Each charge has the spin that a search for lower electronic states found in our DFT code, and keeps it with the hole. Of the charges that stayed at the defect, those given are up to three that HSE06 has lowest as the Fermi level crosses the gap of amorphous Si₃N₄, with the one at its top, and the neutral one of a bare O vacancy. None under −4 was tried, and those over +4 only for some impurities and added protons. The defect's own images are removed by that model too, with static permittivities, and its cell is lined up with the clean stack at the far atoms. The PAW files are H, N, O and Si_GW. VASP's warning from BRMIX comes once, as a charged cell's run starts from neutral atoms' densities, and is harmless there. Where mixing didn't settle, a run went on by direct minimisation, and any error from FEXCP is that first try's.", "known_errors": "Against measurements, this study's HSE06 values (r²SCAN's at metals) were off on average by 0.32 eV (28.4%) in 55 shifts of atoms at interfaces or defects (with the right sign in 50 of the 51 of 0.3 eV or more), 0.33 eV (12.1%) in 16 shifts between layers (with the right sign in 16 of the 16 of 0.3 eV or more) and 0.42 eV (42% of a typical shift of 1 eV) in 38 lines counted from another element's or from a metal's Fermi level. Our marks are 25% with nine right signs in ten for each of the first two groups, and 0.5 eV for the third. By those, the first misses. Without GeO₂'s values, whose miss led us to change Ge's PAW file, the first group was 0.29 eV (26.6%) off, and the first misses. 49 more measured values have no calculated one. A measured peak's assignment to a bonding is itself often inferred, and some were measured on another shell, as Ga's and Ge's 3d. As a test of the frozen core, HSE06's shifts between gas molecules were set against all-electron ΔSCF in PySCF: N 1s was, on average over 5 shifts, 0.07 eV (2%) off. In r²SCAN, a cell of twice the area moved six shifts in three clean stacks by up to 0.04 eV (4% of a shift of 1 eV), and a 4 × 4 mesh of k-points by up to 0.01. A shift between two layers includes this model's interface dipole. Its error can only be judged from the band offsets, which have the functional's own error too. In our DFT code's HSE06 its barrier for holes from amorphous Si₃N₄ into amorphous SiO₂, as a mean over its interfaces, is 0.03 eV (1%) over one laboratory's measurement. Over this study's defects the size checks average 0.02, 0.03 and 0.07 eV at charges 0, ±1 and ±2 (about 9, 3 and 6% of the initial-state changes), though far-reaching forms have none. At ±3 and ±4, where few have one, the correction for the defect's images averages 0.4 eV (25%). No higher charge has one, so those are the least sure. ", "notes": ["An unpaired electron splits the lines of the atoms that it lies on, and the values are of the mean.", "No value is given where it wasn't run, as r²SCAN's hole had drawn electrons into an empty level. That is so in HSE06 for N68 in charge +1, N94 in charge +1, N68 in charge 0 and N94 in charge 0.", "No value is given where the hole pulls an empty level under the filled ones, and draws electrons into it, which sudden photoemission need not do. That is so in r²SCAN and PBEsol for N68 in charge +1, N94 in charge +1, N68 in charge 0 and N94 in charge 0."], "conventions": "A shift is positive where the binding energy is higher, and counts from a layer's mean line in the clean stack: N 1s from that of the amorphous Si₃N₄. A mean line is that of the layer's regular inner atoms, with their mean initial state and the mean screening of up to three of them. A shift's initial-state part is that of the core's Kohn–Sham level in the ground state, and its final-state part is the rest, which comes from how the hole is screened. Each binding energy is calculated as a difference from the same line in a gas, and put on an absolute scale by the measured N 1s at 405.56 eV in NH₃ (as given in Huang, J. Chem. Theory Comput., 20, 7990, 2024). A shift uses no measured value. The valence edge of amorphous Si₃N₄ is its bulk's, at the layer's middle in the clean stack, in each functional's own bands, and a crystal's includes spin–orbit coupling. Its distance from this cell's last filled level is our DFT code's, with r²SCAN's for PBEsol. A measurement from the Fermi level is higher by that level's height over the edge. An IAO charge is an atom's charge in our DFT code's intrinsic atomic orbitals, in HSE06, without the hole. Atoms keep their numbers in the clean stack. A depth counts from the plane that divides two layers, which an interface's own atoms can lie on either side of. Both interfaces are Si₃N₄ under SiO₂. Added atoms follow the last. A change is an atom's binding energy with the defect, less its own in the clean stack. Places in Å count from the defect's centre, with z across the layers. A size check is what a cell of twice the area, relaxed again, would add to a line's initial-state part, going by the potential at that atom in our DFT code's HSE06. The values don't include it.", "mean_lines_of_the_clean_stack": [{"line": "N 1s", "layer": "amorphous Si₃N₄", "inner_atoms": 41, "of_which_a_hole_counts_in_the_mean": 3, "shift_eV": "the zero", "N 1s binding energy from the valence edge of amorphous Si₃N₄, eV": {"HSE06": 396.01, "r²SCAN": 396.57, "PBEsol": 396.96}, "standard_deviation_of_their_initial_state_shifts_in_PBEsol_eV": 0.35, "slope_of_the_layer's_initial_state_shifts_along_z_in_PBEsol_eV_per_nm": 0.07, "part of the line that is screening by the other layers, in the continuum model, eV": 0.04}], "the_same_atoms_in_the_clean_stack": [{"atom": "N68", "place": "1.2 Å into the amorphous Si₃N₄ from interface 2", "bonds_angstrom": {"H69": 1.005, "Si117": 1.72, "Si176": 1.751}, "bond_angles_degrees": [88, 128, 129], "iao_charge": -1.0, "N 1s shift, eV": {"HSE06": 0.6, "r²SCAN": 0.63, "PBEsol": 0.54}, "parts_of_PBEsol's_shift_eV": {"initial_state": 0.12, "final_state": 0.42}}, {"atom": "N94", "place": "2.5 Å into the amorphous Si₃N₄ from interface 2", "bonds_angstrom": {"H95": 0.999, "Si117": 1.686, "Si176": 1.692}, "bond_angles_degrees": [91, 130, 136], "iao_charge": -1.09, "N 1s shift, eV": {"HSE06": -0.36, "r²SCAN": -0.32, "PBEsol": -0.36}, "parts_of_PBEsol's_shift_eV": {"initial_state": -0.85, "final_state": 0.49}}], "with_the_defect": [{"charge": "+1", "net_spin_moment_mu_B": 0, "Fermi levels at which our DFT code's HSE06 has it lowest of the charges that stayed at the defect, in eV over the valence edge of amorphous Si₃N₄ where that layer comes nearest, in a gap of 4.44 eV": [0.0, 0.1], "place": "1.1 Å into the amorphous Si₃N₄ from interface 2", "new_bonds_angstrom": {"N68–N94": 1.7}, "atoms_with_a_hole": [{"atom": "N68", "which": "0.0 Å from the defect's centre", "place": "1.1 Å into the amorphous Si₃N₄ from interface 2", "bonds_angstrom": {"N94": 1.702, "Si117": 1.715, "Si176": 1.737}, "bond_angles_degrees": [61, 61, 107], "iao_charge": -0.7, "size_check_eV": 0.04}, {"atom": "N94", "which": "1.7 Å from the defect's centre", "place": "2.2 Å into the amorphous Si₃N₄ from interface 2", "bonds_angstrom": {"H95": 1.016, "N68": 1.702, "Si117": 1.745, "Si176": 1.75}, "iao_charge": -0.67, "size_check_eV": 0.05}], "near_atoms_angstrom": {"N68": [0.0, 0.0, 0.0], "N94": [-0.69, -1.11, 1.09], "Si117": [-0.71, 0.6, 1.44], "Si176": [0.91, -1.41, 0.45], "H95": [-1.49, -1.58, 0.68], "N90": [0.71, -2.85, -0.37], "N45": [2.18, -1.44, 1.6], "N56": [-2.27, 0.98, 1.83], "N5": [-0.07, 1.01, 2.95], "H91": [-0.05, -3.01, -1.0], "O239": [2.05, 0.9, -2.79], "H99": [-0.9, 3.76, 0.81], "Si104": [-1.76, 0.84, 3.52], "O230": [0.55, -1.27, -3.84], "N61": [1.92, 3.3, -1.45], "Si180": [1.61, -2.3, 3.05], "Si138": [1.2, 0.22, -4.02]}, "PBEsol's initial-state changes of the near atoms' lines, with no hole, eV": {"N68 1s": 2.78, "N94 1s": 3.92, "Si117 2p": 1.61, "Si176 2p": 1.64, "N90 1s": 1.02, "N45 1s": 1.15, "N56 1s": 0.92, "N5 1s": 1.23, "O239 1s": 0.28, "Si104 2p": 0.86, "O230 1s": 0.31, "N61 1s": 0.23, "Si180 2p": 0.65, "Si138 2p": 0.26}}, {"charge": "0", "net_spin_moment_mu_B": 1, "hirshfeld_spins_in_dft's_HSE06": {"N68": 0.64, "N94": 0.25}, "Fermi levels at which our DFT code's HSE06 has it lowest of the charges that stayed at the defect, in eV over the valence edge of amorphous Si₃N₄ where that layer comes nearest, in a gap of 4.44 eV": [0.11, 1.55], "place": "1.2 Å into the amorphous Si₃N₄ from interface 2", "atoms_with_a_hole": [{"atom": "N68", "which": "0.0 Å from the defect's centre", "place": "1.2 Å into the amorphous Si₃N₄ from interface 2", "bonds_angstrom": {"Si117": 1.722, "Si176": 1.745}, "bond_angles_degrees": [90], "iao_charge": -0.83, "size_check_eV": 0.0}, {"atom": "N94", "which": "2.3 Å from the defect's centre", "place": "2.6 Å into the amorphous Si₃N₄ from interface 2", "bonds_angstrom": {"H95": 1.006, "Si117": 1.709, "Si176": 1.717}, "bond_angles_degrees": [91, 131, 133], "iao_charge": -0.96, "size_check_eV": 0.0}], "near_atoms_angstrom": {"N68": [0.0, 0.0, 0.0], "Si117": [-1.03, 0.12, 1.38], "Si176": [0.42, -1.63, 0.48], "N94": [-1.04, -1.59, 1.39], "N45": [1.81, -1.74, 1.58], "N5": [-0.45, 0.68, 2.93], "N90": [0.31, -3.08, -0.4], "N56": [-2.6, 0.64, 1.76], "H95": [-1.8, -2.24, 1.49], "O239": [1.7, 0.64, -2.87], "H91": [-0.58, -3.23, -0.86], "N61": [1.56, 3.03, -1.5], "H99": [-1.26, 3.48, 0.73], "Si184": [2.65, 1.77, -2.16], "O240": [3.58, 1.01, -1.05], "H87": [3.2, 0.89, 2.02], "Si104": [-2.11, 0.54, 3.44]}, "PBEsol's initial-state changes of the near atoms' lines, with no hole, eV": {"N68 1s": 0.06, "Si117 2p": 0.03, "Si176 2p": 0.03, "N94 1s": 1.05, "N45 1s": 0.12, "N5 1s": 0.13, "N90 1s": 0.12, "N56 1s": 0.06, "O239 1s": -0.19, "N61 1s": -0.2, "Si184 2p": -0.13, "O240 1s": -0.12, "Si104 2p": 0.07}}, {"charge": "−1", "net_spin_moment_mu_B": 0, "Fermi levels at which our DFT code's HSE06 has it lowest of the charges that stayed at the defect, in eV over the valence edge of amorphous Si₃N₄ where that layer comes nearest, in a gap of 4.44 eV": [1.56, 4.44], "place": "1.3 Å into the amorphous Si₃N₄ from interface 2", "new_bonds_angstrom": {"N15–Si178": 2.06, "N94–Si180": 2.02}, "atoms_with_a_hole": [{"atom": "N68", "which": "0.0 Å from the defect's centre", "place": "1.3 Å into the amorphous Si₃N₄ from interface 2", "bonds_angstrom": {"Si117": 1.661, "Si176": 1.678}, "bond_angles_degrees": [88], "iao_charge": -1.16, "N 1s shift, eV": {"HSE06": -2.21, "r²SCAN": -2.18, "PBEsol": -2.1}, "parts_of_PBEsol's_shift_eV": {"initial_state": -1.99, "final_state": -0.11}, "change_eV": {"HSE06": -2.81, "r²SCAN": -2.81, "PBEsol": -2.64}, "parts_of_PBEsol's_change_eV": {"initial_state": -2.11, "final_state": -0.53}, "size_check_eV": -0.05}, {"atom": "N94", "which": "2.6 Å from the defect's centre", "place": "3.0 Å into the amorphous Si₃N₄ from interface 2", "bonds_angstrom": {"H95": 1.008, "Si176": 1.767, "Si117": 1.803, "Si180": 2.016}, "iao_charge": -1.04, "N 1s shift, eV": {"HSE06": -0.67, "r²SCAN": -0.64, "PBEsol": -0.64}, "parts_of_PBEsol's_shift_eV": {"initial_state": -0.98, "final_state": 0.34}, "change_eV": {"HSE06": -0.31, "r²SCAN": -0.33, "PBEsol": -0.28}, "parts_of_PBEsol's_change_eV": {"initial_state": -0.12, "final_state": -0.16}, "size_check_eV": -0.06}], "near_atoms_angstrom": {"N68": [0.0, 0.0, 0.0], "Si117": [-0.91, -0.02, 1.39], "Si176": [0.46, -1.57, 0.36], "N94": [-0.61, -1.76, 1.75], "N45": [1.86, -1.78, 1.48], "N56": [-2.57, 0.38, 1.7], "N90": [0.19, -3.07, -0.45], "N5": [-0.48, 0.57, 3.02], "H95": [-1.39, -2.4, 1.73], "O239": [1.66, 0.53, -2.96], "H91": [0.39, -3.14, -1.43], "N61": [1.54, 2.94, -1.61], "H99": [-1.28, 3.41, 0.57], "H87": [3.11, 0.78, 1.86], "Si184": [2.62, 1.66, -2.22], "O240": [3.57, 0.89, -1.15], "Si180": [0.95, -2.52, 2.77]}, "PBEsol's initial-state changes of the near atoms' lines, with no hole, eV": {"N68 1s": -2.11, "Si117 2p": -0.76, "Si176 2p": -1.11, "N94 1s": -0.12, "N45 1s": -0.98, "N56 1s": -0.29, "N90 1s": -0.54, "N5 1s": -0.54, "O239 1s": -0.4, "N61 1s": -0.49, "Si184 2p": -0.35, "O240 1s": -0.38, "Si180 2p": -0.28}}], "agreement_of_the_functionals_on_the_changes": {"margin": 0.1, "all methods": {"on_each_atom's_sign": {"agree": 2, "disagree": 0}, "on_each_pair's_order": {"agree": 1, "disagree": 0}}, "r²SCAN against HSE06": {"on_each_atom's_sign": {"agree": 2, "disagree": 0}, "on_each_pair's_order": {"agree": 1, "disagree": 0}, "mean_difference": -0.01, "mean_absolute_difference_as_percent_of_the_mean_size": 0.6, "mean_absolute_difference_in_changes_between_atoms_as_percent_of_their_mean_size": 0.8}, "PBEsol against HSE06": {"on_each_atom's_sign": {"agree": 2, "disagree": 0}, "on_each_pair's_order": {"agree": 1, "disagree": 0}, "mean_difference": 0.1, "mean_absolute_difference_as_percent_of_the_mean_size": 6.4, "mean_absolute_difference_in_changes_between_atoms_as_percent_of_their_mean_size": 5.6}}, "median minutes for one hole on 32 CPUs, with each functional starting from the last one's orbitals": {"PBEsol": 3.1, "r²SCAN": 4.3, "HSE06": 14.2}, "run_times": ["single points of the ground state in VASP, in PBEsol, then r²SCAN, then HSE06, 4 runs (263 to 264 atoms): 1,169 to 2,782 s each on 32 vCPUs (AMD EPYC).", "single points with a core hole in VASP, in PBEsol, then r²SCAN, then HSE06, 7 runs (263 to 264 atoms): 908 to 5,210 s each on 32 vCPUs (AMD EPYC, Intel Xeon).", "single points with a core hole in VASP, in PBEsol, then r²SCAN, 4 runs (263 atoms): 1,604 to 2,969 s each on 32 vCPUs (AMD EPYC)."]}